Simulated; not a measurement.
{"material": "amorphous C₅₈H₄₂ at 1.526 g/cm³", "nominal_atomic_percent": {"C": 58.0, "H": 42.0}, "how_its_cells_were_made": "Learned potentials (NEPs) cooled 6 melts of about 143 atoms (starting temperature 4000 K) at 8.8 K/ps, at the stated density. Of several coolings of each, the amorphous one of lowest energy was annealed by the learned potential PET-MAD. The amorphous ones were 6 from NEP89. VASP, in r²SCAN+rVV10 without spin, then relaxed each glass's atoms at 0 K. Springs hindered gas molecules from forming while it was hot. The density is an input. So fast a quench leaves far more dangling bonds than a real film has, and the composition may really crystallise or unmix.", "cell": "Number 4 of 5. One cell's values scatter about the glass's.", "atoms_in_the_cell": {"C": 82, "H": 60}, "structure": {"method": "A learned potential's quench, last relaxed in r²SCAN+rVV10 by our DFT code.", "cubic_cell_side_angstrom": 10.439, "positions_angstrom": {"C": [[3.7, 1.21, 3.92], [8.42, 0.04, 1.77], [7.4, 7.43, 3.24], [10.14, 10.1, 0.03], [0.37, 5.88, 10.08], [7.83, 8.01, 4.66], [8.86, 8.04, 7.67], [3.48, 1.14, 8.52], [2.81, 4.59, 5.11], [3.75, 8.13, 3.37], [9.51, 9.57, 1.3], [5.95, 7.23, 3.02], [0.89, 3.67, 7.24], [9.37, 3.5, 8.68], [8.34, 5.43, 7.31], [0.49, 0.79, 0.22], [1.89, 6.63, 2.96], [1.31, 4.88, 8.0], [1.11, 7.39, 3.94], [1.62, 8.76, 4.28], [6.29, 1.82, 2.44], [1.53, 1.4, 9.9], [0.08, 5.68, 8.64], [9.54, 6.35, 2.92], [4.16, 2.18, 9.28], [9.99, 5.51, 0.63], [4.82, 1.04, 4.76], [10.38, 5.71, 2.01], [9.79, 8.94, 7.02], [7.18, 7.3, 5.89], [7.56, 1.31, 6.22], [7.52, 1.97, 2.95], [6.23, 5.09, 1.73], [2.2, 2.58, 0.14], [2.04, 0.86, 8.69], [8.26, 6.89, 6.88], [1.33, 5.6, 2.23], [3.51, 3.43, 4.82], [5.12, 8.24, 3.45], [5.69, 0.41, 7.59], [5.17, 1.95, 5.76], [6.15, 1.29, 6.68], [10.08, 7.31, 3.83], [2.23, 5.87, 7.23], [9.8, 1.15, 3.5], [9.36, 8.08, 4.71], [2.86, 0.14, 3.51], [10.14, 8.83, 5.69], [8.9, 8.36, 9.01], [5.43, 6.12, 2.3], [1.66, 10.27, 6.34], [1.25, 0.03, 7.68], [3.14, 2.48, 3.86], [5.67, 4.12, 0.87], [8.14, 6.23, 2.78], [2.1, 4.62, 1.54], [3.48, 4.84, 1.47], [5.95, 0.67, 1.56], [7.17, 0.0, 0.94], [5.57, 7.45, 9.78], [9.12, 5.86, 6.14], [7.59, 5.15, 2.13], [4.49, 3.17, 5.83], [0.04, 9.74, 8.0], [2.82, 6.89, 8.17], [3.34, 5.25, 6.32], [9.87, 9.44, 9.24], [1.51, 3.44, 0.97], [8.12, 2.69, 8.98], [10.21, 3.01, 7.54], [10.18, 2.21, 4.22], [4.28, 3.95, 0.7], [4.36, 4.22, 6.9], [4.04, 5.96, 2.17], [3.24, 6.91, 2.85], [4.63, 8.53, 10.3], [3.59, 2.91, 10.3], [4.28, 0.24, 7.86], [2.82, 9.2, 3.7], [8.59, 1.01, 2.71], [9.13, 5.02, 8.52], [1.01, 9.38, 5.39]], "H": [[10.29, 9.46, 2.05], [1.32, 6.81, 4.87], [7.4, 0.47, 10.41], [5.58, 9.13, 3.85], [6.41, 10.15, 8.03], [0.47, 3.24, 1.2], [3.94, 3.75, 7.81], [5.82, 7.59, 8.72], [6.35, 3.42, 0.4], [8.21, 0.71, 6.86], [3.63, 8.44, 9.88], [7.49, 9.05, 4.65], [3.33, 6.4, 9.0], [5.22, 2.29, 9.07], [7.86, 2.82, 10.03], [5.3, 4.68, 7.21], [2.58, 0.3, 6.01], [2.28, 2.66, 3.23], [1.85, 0.52, 3.39], [3.54, 7.53, 7.65], [7.44, 4.84, 7.14], [7.26, 2.97, 8.38], [1.56, 3.27, 6.49], [7.95, 2.33, 6.15], [0.09, 6.65, 8.16], [0.43, 1.18, 1.23], [1.58, 6.42, 6.53], [9.62, 3.14, 4.26], [3.83, 9.73, 7.56], [7.61, 0.91, 5.21], [8.31, 1.63, 8.83], [5.25, 1.0, 0.78], [6.64, 6.41, 5.55], [10.44, 0.27, 3.53], [5.37, 10.38, 2.15], [10.0, 3.41, 9.57], [8.52, 5.35, 9.35], [2.05, 7.55, 8.59], [6.43, 7.97, 6.35], [5.15, 6.45, 9.89], [9.12, 8.57, 1.12], [4.99, 9.52, 10.05], [7.71, 2.79, 3.64], [6.94, 9.4, 0.69], [3.91, 6.14, 5.99], [8.38, 7.84, 9.8], [1.91, 4.89, 4.59], [4.53, 8.48, 0.94], [1.34, 6.31, 10.32], [5.52, 2.52, 2.7], [8.76, 5.58, 5.16], [9.97, 2.09, 7.04], [7.72, 8.26, 2.57], [10.19, 5.86, 6.23], [8.22, 4.31, 1.91], [1.92, 4.51, 8.84], [5.28, 0.07, 4.83], [9.01, 5.14, 0.41], [0.65, 2.17, 4.79], [6.51, 7.45, 10.34]]}}, "density": {"method": "It's an input.", "g_per_cm3": 1.53}, "pressure": {"method": "The static pressure at that density, in r²SCAN+rVV10 by our DFT code.", "known_error": "It was within 1.5 GPa of VASP's in 19 films. It depends on the quench, and isn't a prediction of a deposited film's stress.", "gpa": 1.3}, "thermal_conductivity": {"method": "Calculated by the harmonic theory of Allen and Feldman, in r²SCAN+rVV10 without spin, by our plane-wave PAW DFT code. That relaxed the cell's atoms again at its volume, to 0.003 eV/Å, and found its force constants by perturbation theory, at 500 eV and the k-point (¼, ¼, ¼). They were interpolated to 4×4×4 wavevectors. The long-ranged forces of the Born charges are left out in this cell, where the filled and empty levels at that k-point, which may be a defect's, lie within 0.5 eV, and the levels there are smeared by 0.05 eV. A mode's diffusivity sums its couplings to the others by the heat flux, and we gave that sum's delta function a Gaussian's standard deviation of 2.4 meV, which is four spacings of the lower half of the modes. The modes have Bose–Einstein statistics, and the structure is frozen at every temperature. Anharmonicity, the long free paths of sound waves, any electrons' heat and a film's interfaces are left out.", "known_error": "It failed its check, and can read far too low. For 17 films of silicon nitride, silicon and carbon at room temperature, it gave a median 0.7 of the measured value, and 0.4 to 1.0 for eight in ten. It told them apart no better than one constant does. Hydrogenated silicon came out at a third of the measured value, and a bulk diamond-like carbon at under a tenth. Three carbon films read 0.8 to 1.5 at room temperature, and 0.4 to 0.9 at 100 K.", "cautions": ["Some of these results are doubtful; see the notes after them."], "at_300_k_w_per_m_k": 0.845, "along_x_y_and_z_at_300_k_w_per_m_k": [0.968, 0.771, 0.795], "by_temperature_w_per_m_k": {"100 K": 0.345, "150 K": 0.503, "200 K": 0.637, "250 K": 0.75, "300 K": 0.845, "400 K": 0.991, "500 K": 1.09, "600 K": 1.16}, "notes_on_the_results": {"cautions": ["In this cell, some interpolated modes away from Γ are imaginary, and are left out."]}}, "notes_on_the_results": {"remarks": ["At this density 1 of the 6 melts ended with a large hole, or with no network that runs through the cell in all three directions, and is left out.", "The cells together hold free molecules, which a real film might lose: 1 C2H6, 1 C4H8."]}, "run_times": ["r²SCAN+rVV10 relaxation, perturbation theory and Allen–Feldman sums in our DFT code (142 atoms): 703 s on 16 vCPUs (AMD EPYC)."]}